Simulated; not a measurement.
{"material": "amorphous Si₄₁C₃₁B₁₄N₁₄ at 2.341 g/cm³", "family": "covalent amorphous films", "design": {"base": "Si", "second": "C", "second_percent": 31, "third": "B", "third_percent": 14, "fourth": "N", "fourth_percent": 14, "packing": 87}, "nominal_atomic_percent": {"B": 14.0, "C": 31.0, "N": 14.0, "Si": 41.0}, "method": "One cell of this glass, which learned potentials quenched from the melt and DFT then relaxed. One cell's values scatter about the glass's. Springs hindered gas molecules from forming while it was hot, and where there is Si they also hinder any O from bonding to C or H. The density is an input. So fast a quench leaves far more dangling bonds than a real film has, and the composition may really crystallise or unmix. VASP then calculated the cells in r²SCAN+rVV10 at one k-point, without spin. A cell counts as relaxed if no force is over 0.15 eV/Å. A learned potential proposes how the ions follow a strain or a field, and directions in which it slides are pinned. That can leave one cell's modulus a fifth too high. The moduli are Voigt's averages, an upper bound. Neighbours are counted within 0.4 Å of the sum of their covalent radii but not across four-membered rings, and their means are over the atoms other than hydrogen. The mean bond length averages each kind of bond's median, and leaves out bonds to hydrogen. The formation energy is from the elements' crystals and molecules, whose runs had their own cutoff and k-meshes, with no correction. The electrons' responses are plain r²SCAN's. The spectrum is of independent electrons on a finer mesh, with the empty bands raised by HSE06's shift. The index is at 633 nm, from ε∞ in a finite field, with that spectrum's dispersion. A defect's absorption can pull a cell's index below √ε∞.", "check_against_measurements": {"summary": "Against measurements on deposited films, at their measured densities, this method's mean error, and its root-mean-square error in a change, were: Young's modulus 15% high and 31% (9 cases, and 4 with no value); index 31% high and 76% (10 cases, and 7 with no value); dielectric constant κ 4% low and 23% (13 cases, and 1 with no value). Over amorphous materials of all sorts, they were 1% high and 2% for 50 bond lengths, and 1% high and 13% for 53 coordination numbers. The index did no better than predicting no change. No formation energy or thermal conductivity was compared.", "properties": {"Young's modulus": {"bar": "missed, with an error in a change of 31%, against a bar of 22% and 143% for predicting no change", "least_change_taken_as_resolved": "37%"}, "dielectric constant κ": {"bar": "missed, with an error in a change of 23%, against a bar of 15% and 40% for predicting no change", "least_change_taken_as_resolved": "27%"}, "mean bond length": {"bar": "missed, with an error in a change of 2.7% among films, against a bar of 2% and 22% for predicting no change", "least_change_taken_as_resolved": "4%"}, "mean coordination number": {"bar": "missed, with an error in a change of 13% (15% among films), against a bar of 10% and 69% for predicting no change", "least_change_taken_as_resolved": "17%"}}, "failed": {"refractive index": "an error in a change of 76%, against a bar of 3.5% and 18% for predicting no change"}}, "atoms_in_the_cell": {"B": 14, "C": 31, "N": 14, "Si": 41}, "density_g_per_cm3": 2.341, "youngs_modulus_gpa": 182.846, "mean_coordination": 3.62, "mean_bond_length_angstrom": 1.863, "formation_energy_ev_per_atom": -0.02, "pressure_gpa": -7.204, "static_dielectric_constant": 11.883, "refractive_index": 2.803, "bulk_modulus_gpa": 109.156, "shear_modulus_gpa": 74.887, "electronic_dielectric_constant": 8.157, "hse06_gap_between_levels_at_gamma_ev": 0.878, "failures": [], "structure_from_the_learned_potential": {"cubic_cell_side_angstrom": 10.99, "positions_angstrom": {"B": [[4.16, 3.505, 4.124], [10.373, 10.075, 3.208], [6.213, 4.926, 3.555], [7.454, 5.032, 7.326], [3.666, 2.029, 5.238], [0.588, 6.523, 6.679], [5.161, 8.564, 1.943], [1.93, 2.993, 3.432], [6.282, 1.196, 3.992], [7.778, 3.186, 3.304], [7.913, 10.003, 4.219], [8.791, 1.065, 3.162], [9.468, 6.35, 7.394], [6.352, 10.61, 6.184]], "C": [[1.157, 5.806, 10.032], [6.455, 10.666, 4.531], [2.439, 3.741, 7.836], [10.093, 6.426, 3.795], [10.102, 1.886, 2.771], [2.195, 9.294, 6.31], [0.756, 4.043, 3.207], [2.186, 1.684, 2.4], [9.59, 9.279, 10.348], [5.132, 8.157, 0.542], [8.132, 8.57, 4.848], [5.19, 7.817, 3.345], [0.183, 9.313, 4.323], [10.917, 2.788, 6.125], [10.151, 9.008, 7.121], [8.808, 5.109, 6.648], [6.957, 4.106, 2.364], [2.676, 3.148, 4.797], [9.725, 6.513, 8.948], [9.69, 5.097, 0.921], [10.092, 3.578, 9.091], [1.222, 8.614, 9.136], [4.798, 1.947, 4.067], [0.519, 2.22, 0.388], [7.822, 7.16, 1.838], [7.505, 0.717, 9.788], [4.061, 5.447, 10.048], [3.387, 10.181, 4.131], [10.323, 0.616, 8.567], [10.3, 7.519, 6.542], [4.714, 4.861, 3.868]], "N": [[6.406, 4.94, 8.054], [5.126, 10.16, 6.821], [1.034, 5.529, 5.776], [7.134, 5.834, 4.3], [8.844, 3.728, 4.15], [2.247, 7.061, 3.825], [8.994, 10.646, 3.477], [3.467, 1.221, 6.421], [7.522, 1.742, 3.429], [3.555, 5.917, 1.626], [7.66, 10.801, 6.916], [6.715, 4.943, 10.882], [0.006, 10.279, 1.855], [7.628, 8.233, 8.097]], "Si": [[9.507, 3.353, 7.36], [0.422, 10.016, 6.087], [10.731, 8.789, 0.883], [1.593, 7.683, 10.77], [3.792, 6.958, 0.238], [5.116, 9.668, 3.622], [9.904, 7.955, 4.778], [3.866, 6.397, 3.292], [6.991, 8.315, 0.518], [10.64, 2.067, 9.753], [0.461, 0.994, 1.843], [8.388, 0.987, 8.085], [10.417, 2.972, 4.264], [0.874, 5.798, 4.032], [2.632, 8.769, 7.999], [3.549, 0.813, 3.242], [10.634, 3.556, 1.706], [4.703, 9.795, 8.549], [5.843, 5.569, 9.502], [8.651, 7.877, 9.493], [7.791, 5.338, 1.185], [0.462, 1.17, 7.084], [3.802, 4.417, 0.717], [8.284, 9.172, 6.77], [7.027, 7.41, 3.649], [6.027, 1.593, 10.475], [8.06, 10.331, 10.797], [3.595, 10.528, 5.996], [1.598, 3.904, 6.217], [2.038, 8.75, 4.413], [6.198, 7.978, 9.107], [0.588, 6.871, 8.613], [10.654, 9.713, 8.861], [2.669, 1.907, 7.852], [3.873, 1.062, 9.814], [8.715, 5.311, 4.741], [9.693, 6.83, 1.972], [2.443, 2.319, 0.586], [10.319, 5.123, 10.068], [5.983, 3.584, 0.832], [2.548, 4.918, 9.171]]}}, "structure_relaxed_by_dft": {"cubic_cell_side_angstrom": 10.99, "positions_angstrom": {"B": [[4.171, 3.493, 4.072], [10.349, 10.094, 3.217], [6.214, 4.921, 3.55], [7.465, 5.061, 7.323], [3.634, 2.028, 5.259], [0.572, 6.534, 6.709], [5.253, 8.637, 1.827], [1.945, 3.009, 3.449], [6.27, 1.199, 3.974], [7.792, 3.193, 3.316], [7.902, 10.023, 4.229], [8.781, 1.074, 3.184], [9.498, 6.339, 7.4], [6.329, 10.59, 6.1]], "C": [[1.176, 5.823, 10.049], [6.454, 10.677, 4.471], [2.415, 3.713, 7.861], [10.099, 6.428, 3.817], [10.085, 1.892, 2.792], [2.15, 9.307, 6.245], [0.753, 4.045, 3.238], [2.171, 1.729, 2.396], [9.649, 9.275, 10.361], [5.283, 8.098, 0.4], [8.11, 8.588, 4.871], [5.201, 7.829, 3.227], [0.162, 9.319, 4.306], [10.919, 2.789, 6.14], [10.119, 9.01, 7.141], [8.816, 5.13, 6.646], [6.955, 4.091, 2.38], [2.674, 3.153, 4.82], [9.727, 6.514, 8.951], [9.713, 5.099, 0.945], [10.079, 3.591, 9.094], [1.237, 8.606, 9.108], [4.791, 1.95, 4.045], [0.481, 2.236, 0.399], [7.883, 7.13, 1.916], [7.507, 0.692, 9.811], [4.082, 5.394, 10.065], [3.392, 10.182, 4.041], [10.32, 0.623, 8.561], [10.296, 7.523, 6.541], [4.713, 4.85, 3.838]], "N": [[6.424, 4.959, 8.06], [5.108, 10.1, 6.696], [1.027, 5.536, 5.802], [7.112, 5.829, 4.323], [8.852, 3.74, 4.16], [2.242, 7.062, 3.807], [8.977, 10.65, 3.476], [3.462, 1.196, 6.414], [7.517, 1.763, 3.458], [3.597, 5.936, 1.628], [7.625, 10.808, 6.879], [6.734, 4.93, 10.905], [10.979, 10.297, 1.862], [7.58, 8.331, 8.265]], "Si": [[9.503, 3.369, 7.36], [0.384, 10.021, 6.069], [10.789, 8.798, 0.886], [1.659, 7.687, 10.745], [3.864, 6.922, 0.223], [5.149, 9.681, 3.509], [9.894, 7.964, 4.793], [3.885, 6.406, 3.291], [7.144, 8.164, 0.535], [10.584, 2.069, 9.775], [0.443, 1.012, 1.849], [8.367, 0.977, 8.079], [10.416, 2.977, 4.295], [0.88, 5.805, 4.056], [2.628, 8.699, 7.923], [3.494, 0.853, 3.251], [10.625, 3.549, 1.73], [4.652, 9.698, 8.396], [5.86, 5.583, 9.521], [8.662, 7.854, 9.556], [7.804, 5.31, 1.221], [0.463, 1.18, 7.083], [3.797, 4.411, 0.769], [8.239, 9.165, 6.836], [7.034, 7.41, 3.663], [5.988, 1.543, 10.512], [8.082, 10.274, 10.771], [3.569, 10.507, 5.917], [1.589, 3.911, 6.24], [2.018, 8.756, 4.375], [6.062, 8.009, 9.194], [0.578, 6.88, 8.642], [10.668, 9.72, 8.855], [2.672, 1.878, 7.879], [3.795, 1.209, 9.909], [8.72, 5.327, 4.742], [9.744, 6.812, 1.996], [2.417, 2.42, 0.589], [10.335, 5.12, 10.084], [5.978, 3.556, 0.842], [2.559, 4.876, 9.214]]}}, "run_times": ["melt and quenches on learned NEPs in LAMMPS, and an anneal on PET-MAD-S 1.6, 6 runs (100 atoms): 2,702 to 6,908 s each on 4 vCPUs (AMD EPYC, Intel Xeon).", "r²SCAN+rVV10 relaxation in VASP, 6 runs (100 atoms): 336 to 896 s each on 16 vCPUs (AMD EPYC, Intel Xeon).", "r²SCAN response to a field in VASP, with no result: 79 s on 16 vCPUs (AMD EPYC).", "r²SCAN+rVV10 elastic constants in VASP, 6 runs (100 atoms): 573 to 1,145 s each on 16 vCPUs (AMD EPYC, Intel Xeon).", "HSE06 levels in VASP, 4 runs (100 atoms): 50 to 156 s each on 16 vCPUs (AMD EPYC, Intel Xeon).", "r²SCAN optical spectrum in VASP, 4 runs (100 atoms): 303 to 480 s each on 16 vCPUs (AMD EPYC, Intel Xeon).", "r²SCAN response to a field in VASP, 3 runs (100 atoms): 1,214 to 3,674 s each on 16 vCPUs (AMD EPYC, Intel Xeon).", "r²SCAN+rVV10 force constants in VASP, 3 runs (100 atoms): 640 to 1,849 s each on 16 vCPUs (AMD EPYC).", "r²SCAN response to a field in VASP (again, by damped steps, as the Born charges had missed their sum rule) (100 atoms): 5,082 s on 16 vCPUs (AMD EPYC)."]}